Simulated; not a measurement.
{"material": "amorphous B₀.₇Al₀.₃O₁.₅ on Si", "family": "amorphous insulators on silicon, germanium and other cubic channels", "design": {"channel": "Si", "host": "B", "guest": "Al", "share": 0.3, "nitrogen": 0}, "what": "one cell of amorphous B₀.₇Al₀.₃O₁.₅", "formula": "Al15B35O75", "method": "Quenched from the melt with the learned potential PET-MAD, which also gave the vibrations, and relaxed with its cell in r²SCAN (our DFT code). The gap with vibrations is from one snapshot, so its difference from the gap at rest is noisy. A gap is at Γ. It passes over one filled level for every 20 anions, and up to as many empty ones that are spread over fewer than ten atoms. The optical permittivity is from r²SCAN in VASP.", "check_against_measurements": {"summary": "This method failed its check, against internal photoemission from one group on 12 channels and photoemission from seven groups on silicon. Between channels, a change in the insulator's conduction edge over the channel's valence edge was 0.68 eV off (root mean square), where 0.5 was allowed and predicting no change gives 0.70. A change of insulator was 0.69 eV off for electrons, against 0.64, and 0.87 for holes, against 0.92. Without silica, both were about twice as far off as predicting no change. Against internal photoemission, the conduction edges of insulators other than silica lay 0.5 eV too low on silicon, on average, and 0.5 eV too high on germanium. Barriers for holes were 0.7 eV too high on average, and Al₂O₃'s and HfO₂'s on silicon 0.9 to 2.3 eV too high. Nine of the alloy channels weren't compared, SiGe among them. The channel's gap, which the barrier for electrons subtracts, is unchecked, as are the density, the permittivity and the bonds.", "properties": {}}, "caveats": ["By our own rule, a cell is partly crystallised if its cations' strongest Bragg peak is over half a perfect crystal's. Glassy ones have 0.15 to 0.4 of it, and some lie between.", "The hybrid's gaps of these glasses can miss those of real films by about 2 eV either way. Silica's is 9.9 eV against a measured 8.9 (Afanas'ev and Stesmans, 2000)."], "quench_ps": 13.8, "partly_crystallised": false, "density_g_cm3": 1.901, "optical_permittivity_zz": 2.149, "gap_ev": {"r2scan": 5.38, "hse06": 6.503, "dielectric_dependent_pbe0": 9.44, "dielectric_dependent_pbe0_with_vibrations": 9.062}, "cations": {"Al": {"anions_around": 4.0, "median_bond_angstrom": 1.734}, "B": {"anions_around": 2.971, "median_bond_angstrom": 1.363}}, "largest_force_left_ev_angstrom": 0.034, "structure_from_learned_potential": {"lattice_angstrom": [[11.978, 0.0, 0.0], [0.0, 11.978, 0.0], [0.0, 0.0, 11.978]], "sites_fractional": [["B", 0.6401, 0.504, 0.0123], ["O", 0.2654, 0.2404, 0.8484], ["O", 0.8284, 0.926, 0.7452], ["O", 0.8473, 0.148, 0.6306], ["B", 0.9612, 0.1885, 0.1652], ["Al", 0.2466, 0.635, 0.1413], ["O", 0.9767, 0.2505, 0.2478], ["B", 0.431, 0.1982, 0.1674], ["B", 0.3601, 0.228, 0.7923], ["B", 0.769, 0.3, 0.4312], ["B", 0.4504, 0.6015, 0.0016], ["O", 0.4942, 0.2819, 0.537], ["O", 0.6184, 0.1731, 0.7031], ["O", 0.6621, 0.2534, 0.1026], ["O", 0.7875, 0.3445, 0.7608], ["B", 0.6913, 0.9878, 0.1564], ["B", 0.0625, 0.0327, 0.3695], ["O", 0.0456, 0.4881, 0.2441], ["Al", 0.5799, 0.7079, 0.2972], ["B", 0.93, 0.5071, 0.8716], ["O", 0.6381, 0.0268, 0.0656], ["B", 0.5787, 0.3427, 0.5025], ["O", 0.3063, 0.518, 0.4718], ["O", 0.6909, 0.0578, 0.2517], ["O", 0.2185, 0.3853, 0.5878], ["O", 0.6747, 0.7432, 0.7794], ["O", 0.339, 0.6315, 0.78], ["B", 0.3623, 0.8177, 0.2392], ["O", 0.7641, 0.9631, 0.928], ["O", 0.9188, 0.3976, 0.9032], ["B", 0.9833, 0.609, 0.4695], ["O", 0.2849, 0.7714, 0.6589], ["O", 0.8516, 0.5192, 0.2791], ["B", 0.1135, 0.5279, 0.3242], ["O", 0.9326, 0.5538, 0.5536], ["O", 0.9492, 0.71, 0.4318], ["O", 0.0835, 0.565, 0.4243], ["O", 0.5205, 0.0368, 0.5511], ["O", 0.6941, 0.3131, 0.5313], ["Al", 0.7472, 0.2411, 0.6599], ["B", 0.1671, 0.1769, 0.8404], ["O", 0.9179, 0.9219, 0.5666], ["O", 0.8768, 0.3033, 0.4533], ["B", 0.8607, 0.3132, 0.8503], ["B", 0.54, 0.353, 0.8413], ["B", 0.7127, 0.7863, 0.1277], ["B", 0.5768, 0.9629, 0.6141], ["Al", 0.0006, 0.2565, 0.3941], ["Al", 0.9703, 0.123, 0.937], ["B", 0.2773, 0.6625, 0.6854], ["O", 0.027, 0.9278, 0.3682], ["O", 0.9529, 0.9896, 0.8863], ["O", 0.3729, 0.1495, 0.7038], ["O", 0.3282, 0.1522, 0.1741], ["O", 0.7157, 0.2827, 0.3351], ["O", 0.1473, 0.0749, 0.3083], ["Al", 0.7174, 0.481, 0.7767], ["O", 0.9991, 0.5784, 0.9243], ["O", 0.2712, 0.7564, 0.2114], ["B", 0.4472, 0.6513, 0.7902], ["Al", 0.4919, 0.1629, 0.6153], ["O", 0.5846, 0.419, 0.7625], ["O", 0.4669, 0.7683, 0.2387], ["O", 0.4903, 0.6654, 0.902], ["O", 0.7429, 0.8888, 0.1686], ["Al", 0.6428, 0.6955, 0.9096], ["Al", 0.6426, 0.2074, 0.2376], ["O", 0.2183, 0.5783, 0.6366], ["Al", 0.2761, 0.0473, 0.2534], ["B", 0.8521, 0.9592, 0.8513], ["O", 0.7041, 0.7033, 0.2084], ["O", 0.6274, 0.8699, 0.5724], ["O", 0.2272, 0.1924, 0.5359], ["O", 0.8659, 0.2073, 0.8784], ["B", 0.023, 0.5901, 0.0367], ["O", 0.6469, 0.9092, 0.3743], ["B", 0.2193, 0.8488, 0.5995], ["O", 0.5688, 0.4352, 0.4387], ["B", 0.633, 0.6682, 0.7066], ["Al", 0.7281, 0.5514, 0.2141], ["O", 0.351, 0.9281, 0.2653], ["B", 0.1908, 0.2968, 0.516], ["B", 0.5254, 0.4902, 0.3518], ["O", 0.8643, 0.5431, 0.7834], ["O", 0.252, 0.9572, 0.5992], ["B", 0.6768, 0.0254, 0.9572], ["O", 0.3505, 0.6103, 0.0433], ["Al", 0.2389, 0.0932, 0.6407], ["Al", 0.8593, 0.6216, 0.6562], ["O", 0.5887, 0.979, 0.7294], ["Al", 0.8846, 0.0624, 0.5248], ["O", 0.5006, 0.1989, 0.2579], ["B", 0.5718, 0.2782, 0.0408], ["O", 0.5335, 0.5393, 0.046], ["O", 0.9394, 0.1247, 0.0854], ["O", 0.623, 0.0965, 0.8852], ["O", 0.1285, 0.809, 0.5486], ["B", 0.8808, 0.8672, 0.6644], ["O", 0.7067, 0.5888, 0.661], ["O", 0.5193, 0.6502, 0.7018], ["B", 0.6254, 0.8371, 0.4632], ["O", 0.0001, 0.1109, 0.4372], ["O", 0.9331, 0.5733, 0.1084], ["O", 0.7127, 0.4791, 0.0924], ["O", 0.2289, 0.5366, 0.2857], ["B", 0.7064, 0.0044, 0.3615], ["O", 0.5896, 0.3494, 0.9473], ["O", 0.123, 0.621, 0.0728], ["O", 0.897, 0.7575, 0.6685], ["Al", 0.0092, 0.8329, 0.4754], ["O", 0.1469, 0.1144, 0.7487], ["O", 0.0988, 0.1828, 0.9287], ["B", 0.3172, 0.5152, 0.3617], ["O", 0.1224, 0.3217, 0.4282], ["O", 0.4512, 0.2881, 0.8173], ["O", 0.4182, 0.4968, 0.313], ["O", 0.773, 0.0544, 0.4316], ["B", 0.6134, 0.0792, 0.7742], ["O", 0.6024, 0.7314, 0.4372], ["B", 0.942, 0.5273, 0.2133], ["B", 0.2417, 0.4934, 0.5652], ["O", 0.465, 0.2466, 0.0663], ["O", 0.6835, 0.7672, 0.023], ["O", 0.6826, 0.5507, 0.9101], ["O", 0.5991, 0.5561, 0.2919]]}, "structure_after_r2scan": {"lattice_angstrom": [[12.005, 0.16, 0.2], [0.16, 12.097, -0.087], [0.2, -0.087, 11.935]], "sites_fractional": [["B", 0.6493, 0.5127, 0.0134], ["O", 0.2748, 0.2465, 0.8886], ["O", 0.8458, 0.9315, 0.7534], ["O", 0.8329, 0.1416, 0.6206], ["B", 0.9533, 0.1922, 0.1622], ["Al", 0.2486, 0.6189, 0.136], ["O", 0.9831, 0.2462, 0.2459], ["B", 0.43, 0.1931, 0.156], ["B", 0.3592, 0.2414, 0.8129], ["B", 0.7604, 0.2953, 0.4284], ["B", 0.4527, 0.5932, 0.9948], ["O", 0.4872, 0.2893, 0.5492], ["O", 0.6149, 0.1799, 0.7099], ["O", 0.6595, 0.2538, 0.0995], ["O", 0.7965, 0.3423, 0.7553], ["B", 0.6817, 0.9848, 0.1552], ["B", 0.0662, 0.0301, 0.3663], ["O", 0.0493, 0.4798, 0.2421], ["Al", 0.5749, 0.703, 0.2911], ["B", 0.9377, 0.5039, 0.8658], ["O", 0.6347, 0.0239, 0.0624], ["B", 0.571, 0.3446, 0.507], ["O", 0.3053, 0.5016, 0.4638], ["O", 0.6815, 0.0571, 0.2488], ["O", 0.1973, 0.4009, 0.5934], ["O", 0.6688, 0.7432, 0.7756], ["O", 0.3407, 0.6269, 0.7679], ["B", 0.3605, 0.8057, 0.2243], ["O", 0.782, 0.9649, 0.9395], ["O", 0.9286, 0.3948, 0.893], ["B", 0.9938, 0.6105, 0.468], ["O", 0.2781, 0.7814, 0.6736], ["O", 0.8542, 0.5159, 0.2792], ["B", 0.1187, 0.5194, 0.3178], ["O", 0.9409, 0.5563, 0.5511], ["O", 0.9644, 0.7125, 0.433], ["O", 0.0921, 0.5618, 0.4184], ["O", 0.5085, 0.0482, 0.5644], ["O", 0.6861, 0.3125, 0.531], ["Al", 0.7422, 0.2434, 0.6578], ["B", 0.1764, 0.1873, 0.8849], ["O", 0.9159, 0.9187, 0.5641], ["O", 0.8679, 0.2993, 0.4472], ["B", 0.8756, 0.3109, 0.8379], ["B", 0.5433, 0.3575, 0.8378], ["B", 0.7025, 0.7839, 0.1236], ["B", 0.5665, 0.9706, 0.6189], ["Al", 0.997, 0.2513, 0.394], ["Al", 0.9825, 0.1264, 0.9405], ["B", 0.2768, 0.6698, 0.6813], ["O", 0.0365, 0.925, 0.3647], ["O", 0.9702, 0.9919, 0.8924], ["O", 0.3651, 0.163, 0.7227], ["O", 0.3321, 0.14, 0.1591], ["O", 0.707, 0.274, 0.3346], ["O", 0.1523, 0.0735, 0.307], ["Al", 0.7269, 0.4799, 0.7744], ["O", 0.0053, 0.5721, 0.9202], ["O", 0.274, 0.7387, 0.2059], ["B", 0.448, 0.6438, 0.7808], ["Al", 0.4847, 0.1748, 0.6311], ["O", 0.5946, 0.4212, 0.7607], ["O", 0.468, 0.7613, 0.2234], ["O", 0.4893, 0.6537, 0.8935], ["O", 0.7283, 0.8839, 0.1704], ["Al", 0.6379, 0.6951, 0.9058], ["Al", 0.6355, 0.2064, 0.2334], ["O", 0.2205, 0.5962, 0.6191], ["Al", 0.2756, 0.04, 0.2382], ["B", 0.8702, 0.9622, 0.8598], ["O", 0.7015, 0.6981, 0.2005], ["O", 0.6045, 0.8731, 0.5713], ["O", 0.2033, 0.2038, 0.568], ["O", 0.8914, 0.206, 0.8607], ["B", 0.0282, 0.5801, 0.0331], ["O", 0.623, 0.9222, 0.3762], ["B", 0.2149, 0.8628, 0.618], ["O", 0.5612, 0.4324, 0.4388], ["B", 0.6355, 0.6662, 0.7022], ["Al", 0.7339, 0.5501, 0.2129], ["O", 0.3429, 0.9168, 0.2414], ["B", 0.1714, 0.3047, 0.5325], ["B", 0.5278, 0.4894, 0.3504], ["O", 0.8721, 0.5416, 0.7801], ["O", 0.242, 0.9704, 0.6326], ["B", 0.6888, 0.0251, 0.9587], ["O", 0.3503, 0.591, 0.0324], ["Al", 0.2291, 0.1075, 0.6698], ["Al", 0.8665, 0.6238, 0.657], ["O", 0.5934, 0.9857, 0.7313], ["Al", 0.8784, 0.0546, 0.5163], ["O", 0.4927, 0.2005, 0.2494], ["B", 0.5729, 0.2751, 0.0334], ["O", 0.5408, 0.5448, 0.0462], ["O", 0.9172, 0.1364, 0.0825], ["O", 0.6452, 0.0978, 0.8838], ["O", 0.1326, 0.8275, 0.5547], ["B", 0.8866, 0.8679, 0.6668], ["O", 0.7161, 0.5881, 0.6605], ["O", 0.5236, 0.6463, 0.6931], ["B", 0.6048, 0.8452, 0.4599], ["O", 0.996, 0.1064, 0.4324], ["O", 0.9378, 0.5623, 0.1063], ["O", 0.7188, 0.4788, 0.0899], ["O", 0.2338, 0.5231, 0.2766], ["B", 0.6958, 0.0035, 0.3581], ["O", 0.5938, 0.3412, 0.9391], ["O", 0.1263, 0.6093, 0.0698], ["O", 0.899, 0.7584, 0.6721], ["Al", 0.0183, 0.8356, 0.4748], ["O", 0.1478, 0.1342, 0.7895], ["O", 0.1074, 0.1846, 0.976], ["B", 0.3201, 0.5068, 0.3538], ["O", 0.1104, 0.3186, 0.4389], ["O", 0.4445, 0.3121, 0.812], ["O", 0.4247, 0.4989, 0.3056], ["O", 0.7742, 0.04, 0.4207], ["B", 0.6214, 0.0837, 0.7756], ["O", 0.589, 0.7403, 0.4289], ["B", 0.9461, 0.5197, 0.212], ["B", 0.2353, 0.4993, 0.5591], ["O", 0.4664, 0.2406, 0.0551], ["O", 0.671, 0.7697, 0.0191], ["O", 0.69, 0.5532, 0.9086], ["O", 0.6059, 0.5542, 0.2968]]}, "run_times": ["r²SCAN and HSE06 on the channel's crystal in our DFT code (8 atoms): 26 s on 16 vCPUs (Intel Xeon).", "melt, quench and vibrations of the glass with PET-MAD, 6 runs (125 atoms): 2,327 to 3,425 s each on 4 vCPUs (AMD EPYC).", "r²SCAN relaxation of the glass in our DFT code, 6 runs (125 atoms): 206 to 721 s each on 16 vCPUs (AMD EPYC, Intel Xeon).", "levels of the glass in our DFT code, once with HSE06 and twice with dielectric-dependent PBE0, 6 runs (125 atoms): 221 to 334 s each on 16 vCPUs (AMD EPYC).", "melt and quench of the insulator on the channel with PET-MAD, 10 runs (244 atoms): 514 to 1,695 s each on 16 vCPUs (AMD EPYC, Intel Xeon).", "r²SCAN relaxation of the stack in our DFT code, 10 runs (244 atoms): 116 to 311 s each on 16 vCPUs (AMD EPYC, Intel Xeon)."]}